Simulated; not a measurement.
{"material": "RuSb on InAlAs₂(001)", "family": "metallic compounds on III–V and II–VI semiconductors", "design": {"semiconductor": "InAlAs2", "face": "(001)", "contact": "RuSb"}, "name": "RuSb on InAlAs₂(001)", "semiconductor": "InAlAs2", "semiconductor_face": "(001)", "contact": "RuSb", "contact_structure": "relaxed from COD 9009912", "contact_space_group": "Pnma", "spin": "none, so any magnetic order is left out", "terminating_element": null, "segregated_element": null, "method": "Periodic cells of alternating semiconductor and contact, each with two interfaces and its own orientation of the contact, which takes the strain. The learned potential PET-MAD chose each cell's endings and arrangement. Our DFT code then relaxed all but the semiconductor's middle in r²SCAN (PAW, 480 eV). A barrier joins r²SCAN's Fermi level to the bulk's HSE06 band edges through the electrostatic potential in that middle, with spin–orbit coupling in the valence edge. It and the interface energy are means of the cell's two interfaces. The interface energy is against the bulk semiconductor and the strained contact, whose strain energy is the learned potential's, at the chemical potentials given, which are in the middle of any range that is left free, and against the pure element for any added atoms. That with no reservoir has each cell at the potentials that favour it least, of those that the two crystals allow with the difference between the two mixed elements held as given. A relaxation has settled once its forces are under 0.12 eV/Å and the next step promises under 0.03 eV, or once they are under 0.35 eV/Å and two steps have gained under 0.03 eV.", "check_against_measurements": {"summary": "This method failed its comparison with measurements on such contacts. Against 47 published barriers of cleanly laid contacts on III–V crystals, nearly all pure metals and two on an antimony-covered face, it was 0.30 eV off (root mean square), and 0.19 eV too low on average. The difference between two contacts on one crystal was 0.22 eV off, which is worse than the 0.17 eV of predicting none, though the difference between two semiconductors under one metal did beat that. These compounds, the ordered alloys and interface energies are unchecked. So these values are this method's, and aren't known to be a real contact's.", "properties": {}}, "notes": ["with one cell, the barrier is that of the arrangement found, and another search could give a different one", "arsenic's chemical potential is against its layers as r²SCAN relaxed them, which lie much further apart than in grey arsenic", "every interface is clean and at 0 K; the search lets the outer 3 to 4 Å of each crystal mix, which for a reactive metal can take up most or all of the contact, as that may be only 11 Å thick", "the search is short and can miss the lowest arrangement, and the barriers have no image lowering or band bending", "the k-mesh is shifted to leave out the zone's centre, so states at a band's very edge aren't sampled; a negative barrier means that the Fermi level lies in the band, and its size is rough", "VASP supplied the band edges' small steps from the k-mesh to the true extrema, and the spin–orbit shift", "the two mixed elements' chemical potentials differ as the energies of formation of InAs and AlAs do, or as nearly as the contact allows", "InAlAs₂ is an ordered crystal, which stands for the alloy with equal parts"], "caution": "Some of these results are doubtful; see the notes after them.", "electron_barrier_eV": 0.62, "hole_barrier_eV": 0.74, "hse06_band_gap_eV": 1.36, "interface_energy_J_per_m2": 0.88, "interface_energy_with_no_reservoir_J_per_m2": 0.97, "values_are": "means over the cells", "cells_without_a_result": 0, "barrier_standard_error_eV": 0.14, "barrier_standard_error_is": "from the 0.14 eV by which such a contact's cells usually scatter", "chemical_potentials_against_the_elements_eV": {"In": -0.37, "Al": -0.85, "As": -0.37, "Ru": -0.15, "Sb": -0.15}, "cells": [{"contact_face": "(001)", "contact_strains_percent": [2.6, 0.0], "area_angstrom2": 69.1, "formula": "Al16As36In19Ru30Sb33", "electron_barrier_eV": 0.62, "hole_barrier_eV": 0.74, "interface_energy_J_per_m2": 0.88, "rough_electron_barriers_at_the_semiconductors_upper_and_lower_faces_from_the_field_in_its_middle_eV": [0.69, 0.55], "k_mesh": [4, 2, 1], "largest_force_eV_per_angstrom": 0.095, "relaxation_settled": true, "thickest_mixed_layer_angstrom": 0.6, "contact_atoms": 63, "contact_atoms_over_3.6_angstrom_from_the_semiconductors": 45, "structure_from_the_learned_potential": {"lattice_angstrom": [[4.156, 4.156, 0.0], [-8.311, 8.311, 0.0], [5.206, -1.027, 44.603]], "species": ["Sb", "Sb", "Sb", "Sb", "Sb", "Sb", "Ru", "Ru", "Ru", "Ru", "Ru", "As", "Sb", "Sb", "As", "In", "As", "In", "In", "In", "As", "As", "As", "As", "As", "Al", "Al", "Al", "Al", "As", "As", "As", "As", "In", "In", "In", "In", "As", "As", "As", "As", "Al", "Al", "Al", "Al", "As", "As", "As", "As", "In", "In", "In", "In", "As", "As", "As", "As", "Al", "Al", "Al", "Al", "As", "As", "As", "As", "In", "In", "In", "In", "As", "As", "As", "As", "Al", "Al", "Al", "Al", "As", "As", "As", "As", "In", "In", "Sb", "In", "Ru", "Sb", "Sb", "Sb", "Sb", "Sb", "Sb", "Ru", "Ru", "Ru", "Ru", "Ru", "Ru", "Sb", "Sb", "Sb", "Sb", "Sb", "Sb", "Ru", "Ru", "Ru", "Ru", "Ru", "Ru", "Sb", "Sb", "Sb", "Sb", "Sb", "Sb", "Ru", "Ru", "Ru", "Ru", "Ru", "Ru", "Sb", "Sb", "Sb", "Sb", "Sb", "Sb", "Ru", "Ru", "Ru", "Ru", "Ru", "Ru"], "cartesian_positions_angstrom": [[-3.978, 9.305, -15.996], [1.476, 3.687, -16.009], [-1.223, 6.505, -15.894], [-7.098, 8.92, -14.809], [-4.293, 6.23, -14.705], [-1.47, 3.549, -14.76], [2.578, 5.129, -14.142], [-2.733, 10.463, -14.035], [0.175, 7.651, -13.92], [0.748, 2.783, -13.436], [-2.2, 5.961, -13.117], [-2.007, 8.354, -13.171], [-4.982, 11.204, -12.818], [0.376, 5.285, -12.594], [-0.536, 1.361, -11.984], [-6.142, 7.448, -11.73], [-3.474, 4.44, -11.689], [-2.143, 6.793, -10.394], [-6.107, 9.972, -10.368], [-2.196, 2.498, -10.18], [-2.036, 9.695, -9.832], [-0.132, 6.254, -8.625], [-4.16, 6.211, -8.586], [0.085, 2.169, -8.7], [-4.095, 10.368, -8.581], [0.015, 8.279, -7.225], [-4.208, 8.312, -7.202], [0.014, 0.088, -7.318], [0.034, 4.176, -7.276], [-2.088, 8.304, -5.91], [-6.274, 8.318, -5.896], [2.109, 4.169, -5.937], [-2.048, 4.143, -5.912], [-2.078, 6.233, -4.298], [-6.233, 6.233, -4.298], [2.078, 2.078, -4.298], [2.078, 6.233, -4.298], [0.0, 6.233, -2.695], [-4.156, 6.233, -2.695], [-4.156, 10.389, -2.695], [0.0, 2.078, -2.695], [0.0, 8.311, -1.348], [-4.156, 8.311, -1.348], [0.0, 0.0, -1.348], [0.0, 4.156, -1.348], [-2.078, 8.311, 0.0], [-6.233, 8.311, 0.0], [2.078, 4.156, 0.0], [-2.078, 4.156, 0.0], [-2.078, 6.233, 1.603], [-6.233, 6.233, 1.603], [2.078, 2.078, 1.603], [2.078, 6.233, 1.603], [0.0, 6.233, 3.206], [-4.156, 6.233, 3.206], [-4.156, 10.389, 3.206], [0.0, 2.078, 3.206], [0.0, 8.311, 4.554], [-4.156, 8.311, 4.554], [0.0, 0.0, 4.554], [0.0, 4.156, 4.554], [-2.078, 8.297, 5.913], [-6.23, 8.303, 5.905], [2.075, 4.159, 5.903], [-2.081, 4.147, 5.903], [-6.209, 10.389, 7.491], [-2.089, 10.381, 7.506], [2.028, 6.232, 7.514], [-2.053, 6.213, 7.514], [-0.003, 2.08, 9.057], [-4.15, 6.197, 9.092], [-4.155, 10.408, 9.142], [-0.012, 6.2, 9.186], [-4.121, 8.266, 10.41], [-0.01, 0.072, 10.446], [-0.024, 4.068, 10.493], [-4.16, 4.166, 10.503], [-6.212, 8.331, 11.753], [-2.126, 8.335, 11.832], [-2.083, 3.98, 11.852], [2.095, 4.155, 11.869], [-1.656, 6.156, 13.247], [-2.813, 10.452, 13.321], [-5.795, 10.346, 13.444], [1.638, 6.127, 13.686], [-0.347, 6.56, 15.444], [-3.218, 4.62, 15.715], [-0.126, 1.216, 15.728], [-5.404, 6.663, 15.756], [-4.617, 10.772, 16.831], [-2.049, 7.84, 16.936], [0.858, 4.989, 16.99], [1.136, 2.448, 17.608], [-4.544, 8.238, 17.596], [-1.71, 5.318, 17.686], [-2.353, 10.167, 18.106], [0.323, 7.414, 18.173], [3.123, 4.651, 18.217], [-1.181, 3.078, 18.956], [-3.952, 5.899, 18.998], [-6.732, 8.589, 19.021], [1.868, 3.352, 20.149], [-0.895, 6.16, 20.163], [-3.678, 8.935, 20.116], [1.7, 5.97, 20.847], [-1.085, 8.759, 20.853], [-3.852, 11.498, 20.866], [-0.38, 3.891, 21.445], [-3.157, 6.687, 21.459], [-5.921, 9.423, 21.484], [-0.235, 1.278, 22.226], [-3.001, 4.051, 22.214], [-5.774, 6.814, 22.237], [0.901, 5.18, 23.353], [-1.87, 7.95, 23.378], [-4.644, 10.727, 23.385], [1.04, 2.574, 24.109], [-1.709, 5.313, 24.112], [-4.491, 8.109, 24.111], [3.123, 4.657, 24.736], [0.366, 7.396, 24.729], [-2.406, 10.192, 24.742], [-1.181, 3.091, 25.487], [-3.949, 5.866, 25.439], [-6.716, 8.663, 25.469], [1.833, 3.368, 26.595], [-0.923, 6.092, 26.61], [-3.699, 8.915, 26.598], [1.702, 5.995, 27.443], [-1.042, 8.705, 27.374], [-3.874, 11.561, 27.375], [-0.326, 3.889, 28.052], [-3.18, 6.683, 27.959], [-5.915, 9.471, 27.965]]}, "structure_relaxed_in_r2scan": {"lattice_angstrom": [[4.156, 4.156, 0.0], [-8.311, 8.311, 0.0], [5.156, -1.005, 44.63]], "species": ["Sb", "Sb", "Sb", "Sb", "Sb", "Sb", "Ru", "Ru", "Ru", "Ru", "Ru", "As", "Sb", "Sb", "As", "In", "As", "In", "In", "In", "As", "As", "As", "As", "As", "Al", "Al", "Al", "Al", "As", "As", "As", "As", "In", "In", "In", "In", "As", "As", "As", "As", "Al", "Al", "Al", "Al", "As", "As", "As", "As", "In", "In", "In", "In", "As", "As", "As", "As", "Al", "Al", "Al", "Al", "As", "As", "As", "As", "In", "In", "In", "In", "As", "As", "As", "As", "Al", "Al", "Al", "Al", "As", "As", "As", "As", "In", "In", "Sb", "In", "Ru", "Sb", "Sb", "Sb", "Sb", "Sb", "Sb", "Ru", "Ru", "Ru", "Ru", "Ru", "Ru", "Sb", "Sb", "Sb", "Sb", "Sb", "Sb", "Ru", "Ru", "Ru", "Ru", "Ru", "Ru", "Sb", "Sb", "Sb", "Sb", "Sb", "Sb", "Ru", "Ru", "Ru", "Ru", "Ru", "Ru", "Sb", "Sb", "Sb", "Sb", "Sb", "Sb", "Ru", "Ru", "Ru", "Ru", "Ru", "Ru"], "cartesian_positions_angstrom": [[-3.932, 9.302, -16.011], [1.532, 3.678, -16.035], [-1.124, 6.515, -15.972], [-7.067, 8.914, -14.816], [-4.244, 6.181, -14.715], [-1.442, 3.537, -14.772], [2.633, 5.096, -14.18], [-2.67, 10.444, -14.036], [0.201, 7.619, -13.966], [0.778, 2.759, -13.367], [-2.186, 5.946, -13.051], [-1.985, 8.321, -13.237], [-4.945, 11.17, -12.912], [0.387, 5.276, -12.647], [-0.581, 1.353, -11.982], [-6.06, 7.395, -11.727], [-3.482, 4.407, -11.687], [-2.12, 6.832, -10.376], [-6.218, 9.948, -10.421], [-2.168, 2.53, -10.138], [-2.09, 9.701, -9.769], [-0.122, 6.25, -8.612], [-4.176, 6.207, -8.584], [0.069, 2.162, -8.645], [-4.17, 10.381, -8.59], [0.004, 8.281, -7.221], [-4.235, 8.315, -7.21], [-0.009, 0.072, -7.294], [0.028, 4.187, -7.253], [-2.106, 8.308, -5.906], [-6.291, 8.314, -5.885], [2.094, 4.171, -5.912], [-2.059, 4.147, -5.903], [-2.078, 6.233, -4.298], [-6.233, 6.233, -4.298], [2.078, 2.078, -4.298], [2.078, 6.233, -4.298], [0.0, 6.233, -2.695], [-4.156, 6.233, -2.695], [-4.156, 10.389, -2.695], [0.0, 2.078, -2.695], [0.0, 8.311, -1.348], [-4.156, 8.311, -1.348], [0.0, 0.0, -1.348], [0.0, 4.156, -1.348], [-2.078, 8.311, 0.0], [-6.233, 8.311, 0.0], [2.078, 4.156, 0.0], [-2.078, 4.156, 0.0], [-2.078, 6.233, 1.603], [-6.233, 6.233, 1.603], [2.078, 2.078, 1.603], [2.078, 6.233, 1.603], [0.0, 6.233, 3.206], [-4.156, 6.233, 3.206], [-4.156, 10.389, 3.206], [0.0, 2.078, 3.206], [0.0, 8.311, 4.554], [-4.156, 8.311, 4.554], [0.0, 0.0, 4.554], [0.0, 4.156, 4.554], [-2.077, 8.295, 5.905], [-6.228, 8.297, 5.899], [2.077, 4.158, 5.893], [-2.08, 4.143, 5.895], [-6.199, 10.386, 7.482], [-2.085, 10.373, 7.506], [2.038, 6.228, 7.507], [-2.053, 6.208, 7.508], [0.007, 2.08, 9.03], [-4.145, 6.178, 9.079], [-4.153, 10.395, 9.124], [-0.008, 6.189, 9.158], [-4.124, 8.252, 10.395], [0.004, 0.065, 10.421], [-0.014, 4.063, 10.471], [-4.147, 4.141, 10.488], [-6.208, 8.328, 11.738], [-2.114, 8.311, 11.795], [-2.066, 3.966, 11.836], [2.105, 4.158, 11.822], [-1.66, 6.14, 13.252], [-2.805, 10.421, 13.285], [-5.769, 10.367, 13.389], [1.648, 6.115, 13.667], [-0.326, 6.577, 15.425], [-3.2, 4.607, 15.704], [-0.152, 1.214, 15.779], [-5.396, 6.62, 15.726], [-4.623, 10.8, 16.861], [-2.06, 7.862, 16.888], [0.914, 5.091, 17.034], [1.085, 2.524, 17.65], [-4.541, 8.205, 17.593], [-1.698, 5.325, 17.666], [-2.365, 10.185, 18.107], [0.293, 7.437, 18.153], [3.129, 4.652, 18.273], [-1.217, 3.095, 19.002], [-3.936, 5.926, 18.998], [-6.721, 8.621, 19.034], [1.868, 3.356, 20.193], [-0.902, 6.171, 20.148], [-3.672, 8.966, 20.116], [1.707, 5.984, 20.906], [-1.065, 8.772, 20.85], [-3.847, 11.542, 20.901], [-0.374, 3.924, 21.451], [-3.156, 6.714, 21.437], [-5.906, 9.429, 21.495], [-0.226, 1.298, 22.262], [-3.002, 4.078, 22.22], [-5.77, 6.813, 22.233], [0.914, 5.188, 23.39], [-1.868, 7.964, 23.358], [-4.648, 10.736, 23.391], [1.044, 2.588, 24.153], [-1.697, 5.335, 24.123], [-4.479, 8.11, 24.113], [3.133, 4.65, 24.751], [0.354, 7.423, 24.71], [-2.404, 10.192, 24.718], [-1.199, 3.1, 25.49], [-3.949, 5.875, 25.441], [-6.701, 8.655, 25.479], [1.828, 3.374, 26.623], [-0.912, 6.121, 26.607], [-3.685, 8.913, 26.584], [1.727, 6.003, 27.493], [-1.04, 8.734, 27.399], [-3.862, 11.56, 27.398], [-0.347, 3.945, 28.02], [-3.162, 6.697, 27.94], [-5.87, 9.466, 27.964]]}}], "notes_on_the_results": {"notes": ["the search could add or remove atoms at the chemical potentials given, as if from a reservoir, and the interface energy includes what that gained; had the two crystals been their only source, with pure elements left over or the alloy's proportions shifted, the same cells would give 0.97 J/m², or less if those elements reacted in turn", "along (001) this ordered alloy is a stack of pure planes, and the search tried only three of each face's four endings, so which parent compound's layer meets the contact, and a surplus of up to a plane, may come from that limit or from only a slight preference"]}, "run_times": ["structure search with the learned potential PET-MAD (134 atoms): 639 s on 16 vCPUs (AMD EPYC).", "r²SCAN relaxation in our DFT code (134 atoms): 269 s on 16 vCPUs (Intel Xeon).", "r²SCAN single point in our DFT code (134 atoms): 635 s on 16 vCPUs (AMD EPYC)."]}